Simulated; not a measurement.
{"material": "amorphous SiO₂/largely crystalline HfO₂ with an oxide layer of 75% B and 25% Ag", "family": "dipole layers between amorphous silica and largely crystalline hafnia", "design": {"dopant": "Ag", "codopant": "B", "share": 75}, "added_cations_1e14_per_cm2": {"Ag": 1.81, "B": 5.44}, "method": "Learned potentials made this structure. NEP89 quenched the two films, and PET-MAD relaxed them, and then, with every mass set to 25 u, melted the middle of the stack at 5000 K, held it at 3200 K for 4.5 ps, cooled it to 1400 K in 9 ps and then to 100 K, and relaxed it. r²SCAN at 500 eV (PAW, Γ point, dipole correction) then relaxed it for up to 12 steps, towards 0.12 eV/Å. Atoms tagged 0 stayed where the potentials put them, and those tagged 2 moved as one body. The undoped stacks' and crystalline oxides' values were calculated beforehand in the DFT code, with the same PAW files. A threshold shift is the vacuum step of a blank, which is the same stack with a layer of HfO₂, less this stack's.", "check_against_measurements": "This method missed its check: for six elements, differences between mean shifts were 0.32 V off, where 0.25 was allowed and predicting no change gives 0.44. That supports a large change's direction, and not its size. The other quantities are unchecked. No measured shift was compared for Ag. No measured shift was compared for B.", "limits": "There is no silicon channel, gate metal or fixed charge, and the layer was put at the interface by hand. The potentials have no explicit long-range electrostatics. PET-MAD's energies favour large dipoles more than r²SCAN's do, so it probably exaggerates differences between layers. The slab's free faces can set its gap. The melt's height is fixed by an assumed volume for each oxide, which the added thickness mostly repeats.", "note": "This is one small glass. Its step scatters from glass to glass by 0.6 to 1.2 V, depending on the layer, so only the mean of many is a prediction. A state's shares are as the DFT code divides it among the atoms, and another division would give other shares.", "zero_of_the_shifts": "The blank only adds HfO₂ to HfO₂, which should shift nothing, yet its vacuum step lies 0.26 ± 0.05 V from that of the stack with no layer, for an unknown cause. So the zero of these shifts is unsure by about that much, and those from the blank were mostly more negative than the measured ones.", "threshold_shift_of_all_cells_V": {"mean": -0.613, "standard_error": 0.095, "cells": 127, "mean_from_the_stack_with_no_layer": -0.352}, "r2SCAN": {"vacuum_step_hafnia_less_silica_eV": -1.131, "slab_gap_eV": 3.658, "highest_filled_state_shares": {"Si": 0.0, "O": 0.74, "Hf": 0.03, "B": 0.0, "Ag": 0.23}, "lowest_empty_state_shares": {"Si": 0.0, "O": 0.45, "Hf": 0.14, "B": 0.02, "Ag": 0.39}, "threshold_shift_V": -1.271, "largest_force_left_eV_per_angstrom": 0.511, "dopants": {"Ag": {"effective_coordination_number": 3.62, "oxygen_bond_angstrom": 2.453, "share_of_its_oxygens_on_Si": 0.0, "share_of_its_oxygens_on_Hf": 1.0}, "B": {"effective_coordination_number": 2.98, "oxygen_bond_angstrom": 1.37, "share_of_its_oxygens_on_Si": 0.44, "share_of_its_oxygens_on_Hf": 0.44}}, "Si_O_Si_bridges": 44, "oxygens_on_one_Si": 8, "O_O_bonds": 0}, "structure_from_the_learned_potentials": {"cell_angstrom": [10.5, 10.5, 29.0], "elements": "Si O O O O O Si Si Si O O Si O O O O Si O Si O O Si Si O O O Si O O Si O O Si Si O Si O Si O O Si Si Si O O O O O Si O O O O O O O O O Si O O O Si O Si O Si O O O Si O Hf Hf Hf O O O O O O O O O O O O Hf Hf Hf O O Hf Hf Hf O Hf Hf O Hf Hf O O O O O Hf O O O Hf Hf O Hf O O O Hf O Hf O O O O O O O O Hf O O O O O O Hf Hf Hf O Hf O O O O B B Ag B O O O O O O O B B O Ag O O B", "tags": "111000101110100101011000000101000111100011001001010100101011011010010101222211222112211111121122212121211122111121112212211112222212212122211122111111111111111111", "positions_angstrom": [[9.56, 4.555, 11.39], [9.101, 5.078, 9.959], [6.701, 8.912, 10.204], [1.648, 9.165, 5.792], [3.771, 7.743, 5.414], [7.476, 1.032, 6.055], [3.2, 1.651, 12.365], [8.667, 5.42, 8.468], [8.635, 6.883, 13.295], [1.668, 1.32, 12.002], [7.26, 4.626, 16.171], [5.131, 8.196, 6.201], [1.211, 9.03, 14.983], [7.151, 5.95, 8.348], [3.136, 3.356, 7.357], [5.691, 6.477, 11.554], [9.757, 3.975, 6.446], [8.702, 3.278, 11.862], [4.71, 3.02, 7.329], [1.93, 7.911, 12.643], [2.035, 4.434, 9.374], [0.182, 9.459, 6.408], [2.316, 7.725, 6.11], [6.136, 0.165, 8.077], [9.752, 8.157, 6.071], [8.655, 4.036, 7.634], [6.038, 0.501, 6.518], [1.69, 9.442, 10.637], [9.465, 2.635, 5.64], [1.829, 5.123, 10.789], [4.958, 1.707, 6.391], [1.26, 6.576, 5.691], [10.224, 6.617, 6.256], [2.118, 7.923, 10.993], [4.694, 4.691, 13.483], [5.367, 2.547, 10.424], [9.424, 2.663, 15.986], [5.891, 5.716, 7.359], [1.317, 1.88, 8.659], [0.708, 3.971, 7.163], [5.996, 10.343, 9.693], [4.878, 5.094, 11.899], [0.189, 0.71, 8.818], [9.818, 6.382, 7.827], [9.92, 7.631, 13.916], [0.458, 9.828, 7.984], [9.933, 0.17, 5.692], [6.412, 1.272, 10.468], [9.016, 1.282, 6.408], [4.524, 10.175, 10.433], [6.062, 6.858, 6.185], [10.27, 0.55, 10.355], [9.345, 1.273, 8.029], [4.539, 5.926, 8.251], [3.493, 7.65, 10.103], [2.402, 7.455, 7.72], [9.259, 5.738, 12.404], [9.585, 5.311, 5.518], [0.815, 0.058, 11.476], [5.778, 3.95, 11.141], [4.741, 8.423, 7.772], [5.248, 8.905, 12.346], [0.7, 8.561, 13.546], [5.104, 2.772, 8.874], [6.336, 7.994, 11.564], [5.697, 9.625, 5.695], [1.774, 3.389, 8.228], [0.666, 4.268, 11.526], [5.662, 4.224, 6.76], [7.701, 7.874, 12.429], [3.788, 7.325, 8.527], [9.524, 2.15, 13.694], [4.426, 4.49, 23.146], [7.926, 9.743, 23.164], [6.175, 1.826, 22.049], [7.926, 0.711, 21.772], [6.454, 9.608, 19.338], [9.181, 9.71, 19.267], [6.177, 8.448, 23.533], [4.427, 3.237, 21.561], [7.929, 8.492, 21.579], [6.118, 7.052, 19.863], [1.04, 1.213, 18.063], [6.173, 5.637, 23.579], [6.172, 0.392, 23.585], [1.579, 4.984, 19.213], [6.547, 3.911, 18.597], [6.095, 5.755, 18.198], [2.222, 1.824, 16.494], [4.334, 8.863, 19.571], [1.428, 3.548, 17.25], [4.426, 0.71, 21.764], [8.129, 3.212, 17.343], [2.326, 8.766, 16.51], [4.425, 9.744, 23.161], [0.925, 0.711, 21.765], [0.925, 4.492, 23.152], [7.772, 0.704, 19.458], [4.428, 8.49, 21.578], [4.54, 3.022, 19.373], [7.924, 4.49, 23.15], [3.391, 2.637, 13.635], [2.676, 0.394, 23.582], [7.776, 3.802, 13.999], [6.056, 1.736, 19.977], [3.759, 7.844, 15.443], [2.677, 7.08, 22.058], [9.672, 3.198, 23.525], [0.875, 1.656, 15.077], [9.781, 1.612, 19.936], [2.932, 4.879, 17.25], [1.138, 6.897, 19.156], [9.679, 8.45, 23.535], [7.963, 8.067, 19.412], [2.872, 7.38, 19.955], [1.017, 8.802, 18.201], [7.926, 5.966, 21.766], [9.675, 1.829, 22.053], [7.733, 6.945, 17.804], [9.677, 7.081, 22.06], [2.677, 5.639, 23.579], [3.199, 0.062, 16.578], [9.721, 7.081, 19.905], [9.51, 3.982, 18.499], [1.852, 6.628, 17.182], [2.677, 3.198, 23.517], [0.921, 3.238, 21.567], [9.677, 0.393, 23.586], [2.676, 1.827, 22.048], [7.925, 3.238, 21.564], [4.225, 4.965, 18.855], [9.675, 5.638, 23.579], [0.927, 5.963, 21.765], [4.373, 8.171, 17.664], [0.926, 8.489, 21.578], [0.806, 10.361, 19.466], [0.926, 9.745, 23.16], [6.176, 7.081, 22.058], [6.174, 3.196, 23.518], [0.75, 3.152, 19.193], [4.844, 6.078, 16.621], [3.209, 4.191, 15.338], [4.427, 5.963, 21.761], [2.676, 8.451, 23.532], [4.552, 9.94, 11.806], [7.602, 4.853, 14.861], [9.616, 5.941, 17.058], [10.116, 2.142, 14.946], [3.299, 5.188, 11.46], [2.66, 2.349, 19.933], [3.92, 2.686, 17.484], [3.904, 2.274, 11.069], [3.905, 0.231, 12.706], [7.817, 6.17, 14.512], [2.839, 10.084, 19.66], [8.642, 3.062, 13.219], [3.768, 3.89, 14.144], [0.095, 9.801, 12.693], [5.311, 0.64, 17.18], [1.235, 6.626, 10.574], [7.468, 1.331, 17.635], [4.418, 7.37, 16.494]]}, "structure_after_r2SCAN": {"cell_angstrom": [10.5, 10.5, 29.0], "elements": "Si O O O O O Si Si Si O O Si O O O O Si O Si O O Si Si O O O Si O O Si O O Si Si O Si O Si O O Si Si Si O O O O O Si O O O O O O O O O Si O O O Si O Si O Si O O O Si O Hf Hf Hf O O O O O O O O O O O O Hf Hf Hf O O Hf Hf Hf O Hf Hf O Hf Hf O O O O O Hf O O O Hf Hf O Hf O O O Hf O Hf O O O O O O O O Hf O O O O O O Hf Hf Hf O Hf O O O O B B Ag B O O O O O O O B B O Ag O O B", "tags": "111000101110100101011000000101000111100011001001010100101011011010010101222211222112211111121122212121211122111121112212211112222212212122211122111111111111111111", "positions_angstrom": [[9.632, 4.73, 11.437], [9.156, 4.991, 9.935], [6.78, 9.042, 10.226], [1.648, 9.165, 5.792], [3.771, 7.743, 5.414], [7.476, 1.032, 6.055], [3.335, 1.785, 12.402], [8.667, 5.42, 8.468], [8.72, 7.114, 13.285], [1.816, 1.545, 11.91], [7.834, 4.99, 16.418], [5.131, 8.196, 6.201], [1.533, 8.933, 14.983], [7.151, 5.95, 8.348], [3.136, 3.356, 7.357], [5.828, 6.62, 11.499], [9.757, 3.975, 6.446], [8.913, 3.46, 12.124], [4.71, 3.02, 7.329], [2.054, 7.953, 12.579], [2.0, 4.396, 9.422], [0.182, 9.459, 6.408], [2.316, 7.725, 6.11], [6.136, 0.165, 8.077], [9.752, 8.157, 6.071], [8.655, 4.036, 7.634], [6.038, 0.501, 6.518], [1.847, 9.584, 10.646], [9.465, 2.635, 5.64], [1.911, 5.252, 10.761], [4.958, 1.707, 6.391], [1.26, 6.576, 5.691], [10.224, 6.617, 6.256], [2.218, 8.034, 10.942], [4.949, 4.754, 13.31], [5.526, 2.658, 10.394], [10.378, 3.962, 15.918], [5.891, 5.716, 7.359], [1.317, 1.88, 8.659], [0.708, 3.971, 7.163], [6.068, 10.448, 9.7], [5.03, 5.218, 11.744], [0.189, 0.71, 8.818], [9.818, 6.382, 7.827], [10.073, 7.806, 13.816], [0.458, 9.828, 7.984], [9.933, 0.17, 5.692], [6.562, 1.379, 10.418], [9.016, 1.282, 6.408], [4.603, 10.338, 10.456], [6.062, 6.858, 6.185], [10.35, 0.577, 10.385], [9.345, 1.273, 8.029], [4.539, 5.926, 8.251], [3.598, 7.754, 10.085], [2.402, 7.455, 7.72], [9.177, 6.038, 12.22], [9.585, 5.311, 5.518], [0.986, 0.219, 11.479], [5.958, 4.132, 10.934], [4.741, 8.423, 7.772], [5.261, 8.999, 12.331], [0.914, 8.663, 13.544], [5.104, 2.772, 8.874], [6.411, 8.146, 11.587], [5.697, 9.625, 5.695], [1.774, 3.389, 8.228], [0.753, 4.564, 11.656], [5.662, 4.224, 6.76], [7.725, 8.131, 12.528], [3.788, 7.325, 8.527], [10.033, 2.632, 13.98], [5.575, 4.765, 23.132], [9.075, 10.017, 23.15], [7.325, 2.1, 22.035], [9.075, 0.985, 21.758], [7.612, 9.926, 19.217], [10.309, 9.986, 19.228], [7.327, 8.723, 23.52], [5.576, 3.512, 21.547], [9.079, 8.766, 21.565], [7.201, 7.387, 19.831], [2.139, 1.568, 18.076], [7.323, 5.912, 23.565], [7.322, 0.666, 23.571], [2.72, 5.348, 19.193], [7.668, 4.354, 18.833], [7.085, 6.088, 18.15], [3.156, 2.213, 16.325], [5.471, 9.158, 19.555], [2.522, 3.85, 17.341], [5.575, 0.984, 21.75], [9.175, 3.766, 17.549], [2.943, 9.038, 16.299], [5.574, 10.019, 23.147], [2.075, 0.986, 21.751], [2.075, 4.766, 23.138], [8.968, 1.021, 19.417], [5.577, 8.764, 21.564], [5.648, 3.177, 19.314], [9.074, 4.764, 23.136], [3.611, 2.721, 13.715], [3.825, 0.669, 23.568], [8.099, 4.021, 14.284], [7.225, 1.993, 19.949], [4.546, 8.217, 15.479], [3.827, 7.355, 22.044], [10.822, 3.473, 23.511], [1.436, 2.227, 15.312], [10.952, 1.87, 19.965], [3.886, 5.286, 17.3], [2.211, 7.251, 19.195], [10.828, 8.725, 23.521], [9.075, 8.351, 19.366], [4.024, 7.671, 19.898], [2.103, 9.119, 18.198], [9.076, 6.24, 21.752], [10.824, 2.103, 22.039], [8.853, 7.158, 17.802], [10.826, 7.356, 22.046], [3.827, 5.913, 23.565], [3.697, 0.313, 16.142], [10.824, 7.376, 19.914], [10.641, 4.306, 18.698], [2.7, 6.922, 17.143], [3.826, 3.473, 23.503], [2.07, 3.513, 21.554], [10.826, 0.668, 23.572], [3.825, 2.102, 22.034], [9.074, 3.513, 21.55], [5.275, 5.093, 18.733], [10.825, 5.913, 23.566], [2.077, 6.238, 21.751], [5.598, 8.664, 17.577], [2.075, 8.763, 21.564], [1.948, 10.71, 19.431], [2.075, 10.02, 23.146], [7.326, 7.355, 22.044], [7.324, 3.471, 23.504], [1.875, 3.462, 19.26], [5.637, 6.491, 16.669], [4.143, 4.111, 15.474], [5.576, 6.238, 21.747], [3.825, 8.725, 23.518], [4.591, 10.053, 11.814], [7.984, 5.138, 15.073], [10.81, 6.24, 16.944], [10.813, 2.938, 15.102], [3.429, 5.308, 11.356], [3.778, 2.617, 19.956], [5.079, 2.545, 17.528], [4.151, 2.437, 11.204], [3.915, 0.312, 12.724], [8.004, 6.41, 14.552], [3.982, 10.386, 19.637], [9.008, 3.364, 13.495], [4.255, 3.917, 14.131], [0.415, 10.013, 12.796], [6.112, 0.596, 17.36], [1.347, 6.756, 10.44], [8.925, 1.842, 17.662], [5.304, 7.813, 16.503]]}, "run_times": ["melt and quench of 2 cells with the learned potential PET-MAD, 64 runs (162 atoms): 2,825 to 5,617 s each on 4 vCPUs (AMD EPYC, Intel Xeon).", "r²SCAN relaxation, 127 runs (162 atoms): 125 to 1,172 s each on 16 vCPUs (AMD EPYC, Intel Xeon).", "HSE06 single point, 4 runs (162 atoms): 470 to 717 s each on 16 vCPUs (AMD EPYC, Intel Xeon)."]}